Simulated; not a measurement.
{"material": "amorphous SiO₂/largely crystalline HfO₂ with an oxide layer of 75% Eu and 25% Pr", "family": "dipole layers between amorphous silica and largely crystalline hafnia", "design": {"dopant": "Eu", "codopant": "Pr", "share": 25}, "added_cations_1e14_per_cm2": {"Eu": 5.44, "Pr": 1.81}, "method": "Learned potentials made this structure. NEP89 quenched the two films, and PET-MAD relaxed them, and then, with every mass set to 25 u, melted the middle of the stack at 5000 K, held it at 3200 K for 4.5 ps, cooled it to 1400 K in 9 ps and then to 100 K, and relaxed it. r²SCAN in VASP at 420 eV (PAW, Γ point, dipole correction) then relaxed it for up to 12 steps, towards 0.12 eV/Å. Atoms tagged 0 stayed where the potentials put them, and those tagged 2 moved as one body. A threshold shift is the vacuum step of a blank, which is the same stack with a layer of HfO₂, less this stack's. The learned potential is poor for open 4f shells, so it melted Y in place of Eu, and only the DFT relaxation tells the two apart. There Eu is trivalent, with its 4f electrons held in the core, so their levels are left out of the gap. The learned potential is poor for open 4f shells, so it melted La in place of Pr, and only the DFT relaxation tells the two apart. There Pr is trivalent, with its 4f electrons held in the core, so their levels are left out of the gap. Our DFT code has no PAW file of Eu, Gd or Yb with 4f in the core, so VASP calculated these cells. The undoped ones are our DFT code's.", "check_against_measurements": "This method missed its check: for six elements, differences between mean shifts were 0.32 V off, where 0.25 was allowed and predicting no change gives 0.44. That supports a large change's direction, and not its size. The other quantities are unchecked. No measured shift was compared for Eu. No measured shift was compared for Pr.", "limits": "There is no silicon channel, gate metal or fixed charge, and the layer was put at the interface by hand. The potentials have no explicit long-range electrostatics. PET-MAD's energies favour large dipoles more than r²SCAN's do, so it probably exaggerates differences between layers. The slab's free faces can set its gap. The melt's height is fixed by an assumed volume for each oxide, which the added thickness mostly repeats.", "note": "This is one small glass. Its step scatters from glass to glass by 0.6 to 1.2 V, depending on the layer, so only the mean of many is a prediction. A state's shares are of its weight inside VASP's PAW spheres, and another division would give other shares.", "caution": "Some of these results are doubtful; see the notes after them.", "zero_of_the_shifts": "The blank only adds HfO₂ to HfO₂, which should shift nothing, yet its vacuum step lies 0.26 ± 0.05 V from that of the stack with no layer, for an unknown cause. So the zero of these shifts is unsure by about that much, and those from the blank were mostly more negative than the measured ones.", "threshold_shift_of_all_cells_V": {"mean": -0.383, "standard_error": 0.066, "cells": 128, "mean_from_the_stack_with_no_layer": -0.118}, "r2SCAN": {"vacuum_step_hafnia_less_silica_eV": -0.577, "slab_gap_eV": 4.251, "highest_filled_state_shares": {"Si": 0.0, "O": 0.91, "Hf": 0.04, "Eu": 0.05, "Pr": 0.0}, "lowest_empty_state_shares": {"Si": 0.0, "O": 0.14, "Hf": 0.86, "Eu": 0.0, "Pr": 0.0}, "threshold_shift_V": -1.049, "largest_force_left_eV_per_angstrom": 0.545, "dopants": {"Eu": {"effective_coordination_number": 5.6, "oxygen_bond_angstrom": 2.31, "share_of_its_oxygens_on_Si": 0.57, "share_of_its_oxygens_on_Hf": 0.46}, "Pr": {"effective_coordination_number": 5.71, "oxygen_bond_angstrom": 2.438, "share_of_its_oxygens_on_Si": 0.62, "share_of_its_oxygens_on_Hf": 0.38}}, "Si_O_Si_bridges": 39, "oxygens_on_one_Si": 17, "O_O_bonds": 0}, "structure_from_the_learned_potentials": {"cell_angstrom": [10.5, 10.5, 29.0], "elements": "Si Si O O Si O O Si O Si Si Si O O O O Si Si O O O O Si O O O O O Si O Si O O O O O Si O Si O Si O O O O O O O O O Si O Si Si Si Si O Si O O O O O Si Si O O O O O O Si O O O O O O Hf O O O O O Hf O O Hf O Hf O O Hf O O O Hf Hf O Hf Hf O O Hf O O O O Hf Hf O Hf Hf Hf O O O O Hf O O O O O O O Hf O Hf Hf O O Hf O O O O Hf Hf Hf O Hf O O Eu O Eu Pr Eu O O O Pr O O O Eu O O O Eu O Eu O", "tags": "10011110111001011101001010100101101010011100011111101000111000010011101011221221211222222111112112122221121222212121111222111111212221212121112211111111111111111111", "positions_angstrom": [[3.577, 4.358, 13.255], [10.06, 7.42, 6.186], [2.42, 7.739, 7.325], [3.627, 8.209, 9.74], [10.143, 2.067, 13.982], [0.693, 3.481, 9.295], [6.506, 4.195, 10.476], [6.4, 3.985, 6.733], [5.864, 9.34, 9.945], [0.802, 0.266, 11.839], [8.811, 6.343, 16.61], [7.18, 6.887, 5.88], [9.618, 8.591, 7.238], [9.796, 3.562, 13.438], [2.889, 2.609, 8.249], [0.433, 9.29, 9.298], [7.245, 5.741, 13.851], [7.876, 4.329, 9.569], [6.654, 5.325, 5.79], [10.409, 5.841, 11.836], [2.307, 5.9, 5.529], [6.117, 7.909, 5.149], [5.198, 5.105, 10.749], [0.992, 3.598, 6.723], [4.069, 4.416, 9.853], [8.722, 7.001, 5.32], [9.147, 8.031, 10.877], [6.251, 1.048, 8.297], [8.091, 9.01, 7.603], [5.558, 6.654, 10.413], [3.432, 8.661, 8.175], [1.788, 0.579, 10.558], [8.745, 1.239, 13.892], [0.709, 1.144, 8.17], [8.753, 3.284, 10.464], [4.889, 4.062, 7.302], [9.033, 6.467, 11.317], [2.571, 5.163, 8.003], [4.986, 8.916, 5.774], [1.26, 9.558, 12.74], [1.474, 0.038, 9.046], [9.776, 0.073, 11.195], [0.806, 8.001, 5.282], [0.138, 6.085, 6.947], [6.625, 2.439, 6.152], [5.956, 6.727, 14.148], [6.88, 1.087, 10.933], [4.693, 4.922, 12.227], [6.954, 4.213, 13.559], [8.501, 5.796, 9.906], [4.992, 8.159, 10.66], [2.778, 10.134, 8.168], [9.571, 9.364, 10.164], [1.266, 2.675, 8.058], [3.678, 4.028, 8.369], [6.469, 0.862, 6.672], [2.1, 4.156, 12.616], [5.538, 8.296, 13.836], [0.647, 1.647, 12.68], [7.447, 4.266, 7.932], [7.717, 10.283, 6.616], [4.834, 8.659, 7.381], [3.55, 8.438, 5.088], [6.654, 0.216, 9.673], [1.484, 5.181, 6.777], [7.299, 7.582, 7.366], [3.284, 5.643, 14.207], [8.198, 9.763, 9.131], [0.389, 1.882, 15.384], [5.354, 0.035, 5.747], [5.307, 7.642, 16.91], [2.321, 7.546, 5.71], [2.362, 6.154, 18.13], [5.362, 2.816, 19.224], [3.521, 4.395, 23.861], [5.966, 7.889, 23.909], [7.659, 0.806, 20.155], [6.286, 6.137, 22.097], [7.403, 0.889, 22.377], [2.105, 4.321, 16.198], [3.565, 6.134, 21.901], [10.246, 1.227, 20.271], [1.034, 9.966, 18.736], [8.82, 9.637, 21.9], [7.403, 4.388, 22.383], [8.774, 7.889, 23.858], [3.52, 0.89, 23.852], [2.154, 7.886, 22.378], [5.961, 0.885, 23.902], [1.262, 4.281, 18.015], [6.722, 9.257, 14.323], [4.245, 8.751, 14.785], [9.552, 10.032, 19.731], [9.984, 7.861, 19.349], [8.768, 0.891, 23.853], [4.608, 8.152, 19.764], [4.645, 9.702, 16.667], [10.068, 6.137, 23.486], [0.402, 9.811, 16.062], [2.154, 4.388, 22.383], [4.819, 9.635, 23.48], [6.285, 2.639, 22.094], [1.04, 9.638, 22.099], [6.384, 4.312, 18.316], [2.458, 2.449, 18.0], [5.965, 4.384, 23.912], [10.27, 4.619, 19.625], [8.813, 2.642, 21.9], [4.817, 6.136, 23.488], [2.151, 0.889, 22.381], [3.564, 2.645, 21.902], [9.007, 6.2, 19.851], [7.406, 7.887, 22.382], [3.484, 2.407, 19.747], [1.035, 6.136, 22.092], [10.435, 2.705, 17.983], [5.306, 5.807, 19.172], [7.534, 7.68, 20.242], [9.161, 2.789, 19.644], [8.772, 4.395, 23.858], [3.567, 9.635, 21.896], [1.034, 2.638, 22.091], [2.405, 0.889, 20.369], [2.175, 7.835, 20.3], [2.615, 4.315, 20.02], [2.992, 0.457, 16.041], [0.782, 0.955, 17.233], [4.969, 8.426, 12.264], [10.067, 9.636, 23.488], [3.462, 6.322, 19.811], [0.716, 7.885, 23.908], [0.71, 0.889, 23.91], [4.816, 2.638, 23.487], [5.114, 4.366, 16.797], [0.715, 4.385, 23.909], [7.691, 4.435, 20.183], [3.524, 7.888, 23.851], [3.027, 9.593, 19.609], [10.065, 2.638, 23.485], [6.199, 7.722, 18.715], [4.081, 3.042, 14.01], [6.434, 1.068, 18.54], [6.29, 9.636, 22.089], [8.814, 6.139, 21.9], [7.651, 2.618, 12.343], [5.654, 1.065, 16.567], [3.908, 2.556, 16.04], [8.373, 10.039, 15.727], [0.424, 3.747, 11.316], [1.713, 7.345, 15.523], [10.253, 5.65, 16.973], [4.481, 0.454, 18.958], [0.876, 5.393, 14.414], [7.797, 6.03, 17.932], [9.062, 7.919, 16.556], [8.253, 5.806, 15.185], [0.832, 7.99, 17.502], [9.202, 0.27, 17.877], [7.683, 2.721, 18.136], [3.083, 8.897, 17.664], [2.053, 9.356, 14.701], [7.97, 6.438, 12.551], [3.755, 6.216, 16.196], [6.574, 9.587, 17.917]]}, "structure_after_r2SCAN": {"cell_angstrom": [10.5, 10.5, 29.0], "elements": "Si Si O O Si O O Si O Si Si Si O O O O Si Si O O O O Si O O O O O Si O Si O O O O O Si O Si O Si O O O O O O O O O Si O Si Si Si Si O Si O O O O O Si Si O O O O O O Si O O O O O O Hf O O O O O Hf O O Hf O Hf O O Hf O O O Hf Hf O Hf Hf O O Hf O O O O Hf Hf O Hf Hf Hf O O O O Hf O O O O O O O Hf O Hf Hf O O Hf O O O O Hf Hf Hf O Hf O O Eu O Eu Pr Eu O O O Pr O O O Eu O O O Eu O Eu O", "tags": "10011110111001011101001010100101101010011100011111101000111000010011101011221221211222222111112112122221121222212121111222111111212221212121112211111111111111111111", "positions_angstrom": [[3.545, 4.514, 13.124], [10.06, 7.42, 6.186], [2.42, 7.739, 7.325], [3.588, 8.212, 9.732], [10.145, 2.124, 13.996], [0.641, 3.538, 9.219], [6.517, 4.26, 10.475], [6.4, 3.985, 6.733], [5.843, 9.34, 9.872], [0.749, 0.331, 11.782], [8.675, 6.471, 16.462], [7.18, 6.887, 5.88], [9.618, 8.591, 7.238], [9.72, 3.577, 13.397], [2.889, 2.609, 8.249], [0.43, 9.317, 9.317], [7.157, 5.806, 13.748], [7.878, 4.328, 9.556], [6.654, 5.325, 5.79], [10.312, 5.927, 11.9], [2.307, 5.9, 5.529], [6.117, 7.909, 5.149], [5.212, 5.18, 10.683], [0.992, 3.598, 6.723], [4.098, 4.39, 9.843], [8.722, 7.001, 5.32], [9.097, 8.088, 10.831], [6.251, 1.048, 8.297], [8.091, 9.01, 7.603], [5.587, 6.694, 10.229], [3.432, 8.661, 8.175], [1.762, 0.674, 10.531], [8.776, 1.231, 13.944], [0.709, 1.144, 8.17], [8.706, 3.232, 10.417], [4.889, 4.062, 7.302], [8.97, 6.531, 11.284], [2.571, 5.163, 8.003], [4.986, 8.916, 5.774], [1.135, 9.518, 12.556], [1.48, 0.054, 9.046], [9.718, 0.188, 11.124], [0.806, 8.001, 5.282], [0.138, 6.085, 6.947], [6.625, 2.439, 6.152], [5.907, 6.798, 14.094], [6.834, 1.055, 10.939], [4.652, 5.189, 12.148], [6.856, 4.282, 13.49], [8.557, 5.782, 9.871], [4.985, 8.16, 10.587], [2.778, 10.134, 8.168], [9.549, 9.425, 10.149], [1.266, 2.675, 8.058], [3.678, 4.028, 8.369], [6.469, 0.862, 6.672], [2.087, 4.287, 12.468], [5.37, 8.313, 13.774], [0.653, 1.661, 12.707], [7.447, 4.266, 7.932], [7.717, 10.283, 6.616], [4.834, 8.659, 7.381], [3.55, 8.438, 5.088], [6.633, 0.213, 9.663], [1.484, 5.181, 6.777], [7.299, 7.582, 7.366], [3.179, 5.752, 14.1], [8.187, 9.785, 9.11], [0.44, 2.067, 15.37], [5.354, 0.035, 5.747], [5.325, 7.833, 16.713], [2.321, 7.546, 5.71], [2.156, 6.334, 17.973], [5.12, 3.018, 18.979], [3.311, 4.568, 23.648], [5.757, 8.063, 23.695], [7.493, 0.985, 19.988], [6.076, 6.311, 21.883], [7.193, 1.063, 22.163], [1.974, 4.454, 16.093], [3.356, 6.308, 21.687], [10.086, 1.44, 19.97], [0.846, 10.123, 18.616], [8.61, 9.81, 21.686], [7.194, 4.562, 22.169], [8.564, 8.063, 23.644], [3.31, 1.064, 23.638], [1.945, 8.06, 22.165], [5.752, 1.058, 23.688], [1.067, 4.451, 17.868], [6.361, 9.448, 14.386], [4.005, 8.552, 14.664], [9.329, 10.206, 19.64], [9.739, 8.07, 19.23], [8.558, 1.065, 23.64], [4.394, 8.325, 19.543], [4.651, 9.849, 16.366], [9.858, 6.311, 23.272], [0.236, 10.063, 15.989], [1.945, 4.562, 22.169], [4.61, 9.809, 23.267], [6.075, 2.813, 21.881], [0.83, 9.812, 21.885], [6.193, 4.495, 18.12], [2.14, 2.524, 17.859], [5.755, 4.558, 23.699], [10.069, 4.812, 19.497], [8.604, 2.816, 21.687], [4.607, 6.309, 23.275], [1.942, 1.063, 22.168], [3.355, 2.819, 21.688], [8.812, 6.374, 19.676], [7.196, 8.06, 22.169], [3.269, 2.563, 19.544], [0.826, 6.31, 21.878], [10.12, 3.008, 17.779], [5.079, 5.992, 18.924], [7.331, 7.836, 20.075], [8.928, 3.012, 19.476], [8.562, 4.568, 23.645], [3.358, 9.808, 21.682], [0.825, 2.811, 21.878], [2.232, 1.038, 20.177], [1.992, 8.028, 20.081], [2.406, 4.471, 19.796], [3.285, 0.541, 15.524], [0.399, 1.173, 17.284], [4.944, 8.422, 12.174], [9.857, 9.81, 23.274], [3.267, 6.499, 19.623], [0.507, 8.059, 23.695], [0.501, 1.063, 23.696], [4.607, 2.811, 23.274], [5.041, 4.55, 16.554], [0.505, 4.559, 23.695], [7.48, 4.625, 20.007], [3.314, 8.062, 23.637], [2.862, 9.776, 19.364], [9.856, 2.812, 23.272], [6.018, 7.9, 18.562], [4.069, 3.16, 13.785], [6.237, 1.261, 18.377], [6.081, 9.81, 21.875], [8.604, 6.313, 21.686], [7.593, 2.605, 12.372], [5.724, 1.193, 16.409], [3.755, 2.716, 15.851], [8.171, 10.158, 15.678], [0.369, 3.814, 11.282], [1.478, 7.468, 15.34], [10.125, 5.816, 16.847], [4.287, 0.672, 18.75], [0.815, 5.518, 14.302], [7.652, 6.166, 17.764], [8.88, 8.055, 16.381], [8.228, 5.892, 15.017], [0.66, 8.151, 17.373], [8.974, 0.469, 17.762], [7.475, 2.909, 18.003], [2.978, 9.128, 17.381], [1.91, 9.522, 14.589], [7.804, 6.514, 12.412], [3.64, 6.467, 16.085], [6.441, 9.758, 17.859]]}, "notes_on_the_results": {"known_limit": "Where our DFT code holds a lanthanide's 4f shell in the core, it uses pslibrary's PAW files with an added f projector. That projector was set by agreement with VASP, so a repeat in VASP isn't wholly independent. "}, "run_times": ["melt and quench of 2 cells with the learned potential PET-MAD, 64 runs (164 atoms): 2,054 to 5,279 s each on 4 vCPUs (AMD EPYC, Intel Xeon).", "r²SCAN relaxation in VASP, 128 runs (164 atoms): 1,186 to 5,922 s each on 16 vCPUs (AMD EPYC, Intel Xeon).", "HSE06 single point in VASP, 4 runs (164 atoms): 1,214 to 2,394 s each on 16 vCPUs (AMD EPYC)."]}